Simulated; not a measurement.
{"formula": "TaV2Se4S2", "space_group": "P3m1", "property": "electric field gradients and quadrupole couplings", "method": {"name": "r²SCAN+rVV10", "program": "dft", "known_error": "In our tests on 74 crystals, none a known magnet or with a U, 83 quadrupole couplings lay typically 10% from the measured ones, but small ones can be far off, and in four salts with nearly degenerate d orbitals Fe's Mössbauer splittings were mostly 1.6 to 3 times too large."}, "notes": ["The gradients are for atoms at rest. Vzz is the tensor's principal value of largest size. A coupling is the size of eQVzz/h, for the isotope's tabulated quadrupole moment Q (Stone, IAEA, INDC(NDS)-0833, 2021). A site's number counts its element's sites in the structure's order.", "Spin–orbit coupling is left out, which can move the gradients at and beside Ta. In our tests it moved some heavy elements' by next to nothing, and Bi's in Bi₂Se₃ by over half.", "The gradients are those of the magnetic state, whose order, uneven filling of the orbitals or slight distortion can give a site a gradient or an asymmetry that the structure's symmetry forbids. Where it makes a site's atoms differ, the largest is given. An NQR line leaves out the hyperfine field of that order, which would split it.", "The remaining notes are on the crystal's structure and ground state.", "Without a U, r²SCAN+rVV10 can turn an insulating sulfide or selenide with moments into a metal, as r²SCAN did GaV₄S₈ in our tests, though most such metals had no gap in HSE06 either.", "r²SCAN+rVV10 can give a metal moments that are too large, or that the real one lacks, and can choose the wrong order."], "caution": "The crystal's structure or ground state is in some doubt; see the notes after the results.", "values": {"sites": {"Ta": {"Vzz_1e21_V_per_m2": -16.1, "asymmetry": 0.0, "isotope": "181Ta", "quadrupole_coupling_size_MHz": 1231, "highest_NQR_line_MHz": 264}, "V1": {"Vzz_1e21_V_per_m2": -5.45, "asymmetry": 0.0, "Vzz_axis": "along c", "isotope": "51V", "quadrupole_coupling_size_MHz": 6.85, "highest_NQR_line_MHz": 1.47}, "V2": {"Vzz_1e21_V_per_m2": -5.48, "asymmetry": 0.0, "Vzz_axis": "along c", "isotope": "51V", "quadrupole_coupling_size_MHz": 6.89, "highest_NQR_line_MHz": 1.48}, "Se1": {"Vzz_1e21_V_per_m2": -9.73, "asymmetry": 0.0}, "Se2": {"Vzz_1e21_V_per_m2": -9.97, "asymmetry": 0.0}, "Se3": {"Vzz_1e21_V_per_m2": -10.2, "asymmetry": 0.0}, "Se4": {"Vzz_1e21_V_per_m2": -9.77, "asymmetry": 0.0}, "S1": {"Vzz_1e21_V_per_m2": -3.62, "asymmetry": 0.0, "isotope": "33S", "quadrupole_coupling_size_MHz": 6.07, "highest_NQR_line_MHz": 3.04}, "S2": {"Vzz_1e21_V_per_m2": -3.44, "asymmetry": 0.0, "isotope": "33S", "quadrupole_coupling_size_MHz": 5.77, "highest_NQR_line_MHz": 2.88}}}, "structure": {"cell": {"a": 3.33, "c": 19.511}, "sites": [["Ta", "1a", 0, 0, 0], ["V", "1a", 0, 0, 0.3485], ["V", "1b", "1/3", "2/3", 0.6772], ["Se", "1a", 0, 0, 0.596], ["Se", "1a", 0, 0, 0.7582], ["Se", "1b", "1/3", "2/3", 0.2674], ["Se", "1b", "1/3", "2/3", 0.4296], ["S", "1b", "1/3", "2/3", 0.0797], ["S", "1b", "1/3", "2/3", 0.9202]], "relaxed_in": "r²SCAN+rVV10", "starting_structure": "a calculated one from the Alexandria database"}, "ground_state": {"method": "r²SCAN+rVV10", "program": "dft", "energy_above_hull_meV_per_atom": 34, "magnetic_order": "ferrimagnetic", "kind_of_order_is_decided_in_this_method": false}, "notes_on_the_results": {"notes": ["By Löwdin's projections, V1's d orbitals hold 3.82 electrons, and dxy + dx²−y² − (dxz + dyz)/2 − dz² is −0.12, with z along the axis of Vzz; V2's d orbitals hold 3.82 electrons, and dxy + dx²−y² − (dxz + dyz)/2 − dz² is −0.12, with z along the axis of Vzz. These counts move charge from anions to cations, so they compare only between sites with like neighbours, and to about 0.03 electron. A positive imbalance makes Vzz more positive, but uneven p orbitals, which aren't counted, often outweigh it.", "At Ta, Se1, Se2, Se3, Se4, S1 and S2, a coarser mesh of k-points may change the gradient by up to a quarter, or by 0.04 × 10²¹ V/m² where it is small.", "The remaining notes are on the crystal's structure and ground state.", "The magnetic order is undecided, since the lowest states are too close to rank with confidence."]}, "run_times": {"this_property": ["r²SCAN+rVV10 single point with electric field gradients, 4 runs (9 atoms, spin-polarised): from 78 s (1,444 k-points) to 2.8 min (2,940 k-points) on 16 vCPUs (AMD EPYC), summing to 8.7 min.", "r²SCAN+rVV10 single point (9 atoms, 450 k-points, spin-polarised): 3.0 min on 16 vCPUs (AMD EPYC).", "Together these used 3.1 vCPU-hours."]}}